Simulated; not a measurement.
{"formula": "IrV3O9", "space_group": "C2/c", "property": "Bader charges", "method": {"name": "r²SCAN+U (U = 1 eV on V), with Bader's analysis of the density", "program": "our DFT code", "known_error": "In our tests on over 100 crystals, our DFT code's and VASP's mean charges of an element differed by 0.01 e in the median, and by about 0.3 e at most, in perchlorates, where our DFT code's match a calculation with all the electrons."}, "notes": ["Sites are numbered by element in the order of the structure's list, and are given only where an element's atoms differ by 0.05 e or more.", "A Bader charge is not an oxidation state: in a salt it's usually smaller, and in an alloy it also counts how the atoms share the space.", "Our own script averages the atoms' charges, and gives any maximum of the density on a bond between two like atoms of a non-metal or metalloid to those atoms.", "The values leave out spin–orbit coupling.", "The remaining notes are on the crystal's structure and ground state.", "In our tests on oxides, the gap in r²SCAN with a U missed measured ones by 0.5 eV on average, and was about as often too wide as too narrow."], "values": {"mean_charges_e": {"Ir": 1.87, "V": 2.29, "O": -0.97}, "charges_of_unlike_sites_e": {"O1": -1.05, "O2": -1.05, "O3": -0.94, "O4": -0.94, "O5": -0.92}, "mean_basin_volumes_Å3": {"Ir": 12.5, "V": 7.9, "O": 16.9}}, "structure": {"cell": {"a": 14.066, "b": 6.984, "c": 10.05, "beta": 125.99}, "sites": [["Ir", "4c", 0.25, 0.25, 0], ["V", "4e", 0, 0.4751, 0.25], ["V", "8f", 0.1223, 0.1002, 0.1815], ["O", "4a", 0, 0, 0], ["O", "8f", 0.0734, 0.3271, 0.1958], ["O", "8f", 0.1023, 0.3916, 0.9099], ["O", "8f", 0.1619, 0.0391, 0.8421], ["O", "8f", 0.2319, 0.1254, 0.1618]], "relaxed_in": "r²SCAN+U (U = 1 eV on V)", "starting_structure": "a calculated one from the Alexandria database"}, "ground_state": {"method": "r²SCAN+U", "program": "our DFT code", "energy_above_hull_meV_per_atom": 17, "magnetic_order": "none"}, "notes_on_the_results": {"notes": ["The basins leave out 6% of the cell, where the density is under 0.001 electrons per bohr³."]}, "run_times": {"this_property": ["Our DFT code, r²SCAN+U single point with Bader charges (26 atoms, 108 k-points): 24 s on 16 vCPUs (AMD EPYC)."]}}